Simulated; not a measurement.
{"formula": "K2LaSbTe4", "space_group": "P2/m", "property": "relaxed structure and formation energy", "method": {"name": "r²SCAN+rVV10", "program": "dft"}, "notes": ["A learned potential took the relaxation's first steps, and DFT finished it. No distortion of lower symmetry was looked for, except any that an order of spins or orbitals brings, so the crystal may be unstable against one.", "The values with spin–orbit coupling rest on a further run, with no atom moved. All the others leave it out.", "The hull is built from a list of measured and predicted phases of these elements, in the same method. Most of those were relaxed by a learned potential and then loosely by DFT, which in a few left the potential's cell as it was.", "A label such as K1 counts that element's sites, in the structure's order.", "The formation energy is relative to bcc K, double hcp La, rhombohedral Sb and trigonal Te.", "Our list of phases has no other structure of this formula, so none was compared.", "The gap in r²SCAN+rVV10 is typically 20 to 30% too narrow, by our tests.", "With spin–orbit coupling a gap in r²SCAN+rVV10 is usually too narrow, so it needn't be nearer the real one than the gap without."], "values": {"formation_energy_eV_per_atom": -1.161, "energy_above_hull_meV_per_atom": 17, "cohesive_energy_eV_per_atom": 3.52, "band_gap_eV": 1.45, "gap_is_direct": false, "least_direct_gap_eV": 1.62, "density_g_per_cm3": 4.78, "volume_Å3_per_atom": 36.88, "magnetic_order": "none", "formation_energy_with_spin_orbit_eV_per_atom": -1.153, "band_gap_with_spin_orbit_eV": 1.33, "least_direct_gap_with_spin_orbit_eV": 1.44, "dimensions_of_bonding": 3, "is_polar": false, "nearest_neighbours_Å": {"Sb–Te": 3.11, "La–Te": 3.22, "K–Te": 3.47}, "neighbours": {"K1": "6 Te (4 at 3.56 and 2 at 3.57 Å) [KTe₆ octahedron, angles 80 to 100°]", "K2": "6 Te at 3.47 Å [KTe₆ octahedron, angles 80 to 100°]", "La": "6 Te (4 at 3.22 and 2 at 3.23 Å) [LaTe₆ octahedron, angles 85 to 95°]", "Sb": "6 Te (2 at 3.11 and 4 at 3.12 Å) [SbTe₆ octahedron, angles 86 to 94°]", "Te1": "1 Sb at 3.11 Å, 2 La at 3.22 Å and 3 K (2 at 3.47 and 1 at 3.57 Å)", "Te2": "2 Sb at 3.12 Å, 1 La at 3.23 Å and 3 K (1 at 3.47 and 2 at 3.56 Å)"}, "lowest_mixture_of_other_formulas": [{"formula": "KLaTe2", "space_group": "R-3m", "share_of_atoms": 0.5, "formation_energy_eV_per_atom": -1.745, "structure_is_from": "the Materials Project"}, {"formula": "KSbTe2", "space_group": "R-3m", "share_of_atoms": 0.5, "formation_energy_eV_per_atom": -0.611, "structure_is_by_analogy": true}], "energy_above_that_mixture_meV_per_atom": 17}, "structure": {"cell": {"a": 7.971, "b": 4.571, "c": 8.514, "beta": 108.01}, "sites": [["K", "1a", 0, 0, 0], ["K", "1e", 0.5, 0.5, 0], ["La", "1f", 0, 0.5, 0.5], ["Sb", "1g", 0.5, 0, 0.5], ["Te", "2m", 0.2501, 0, 0.7173], ["Te", "2n", 0.2731, 0.5, 0.2882]], "relaxed_in": "r²SCAN+rVV10", "before_relaxation": {"source": "a calculated one from the Alexandria database", "space_group": "P2/m", "cell": {"a": 8.043, "b": 4.623, "c": 8.648, "beta": 107.96}, "sites": [["K", "1a", 0, 0, 0], ["K", "1e", 0.5, 0.5, 0], ["La", "1f", 0, 0.5, 0.5], ["Sb", "1g", 0.5, 0, 0.5], ["Te", "2m", 0.2481, 0, 0.7128], ["Te", "2n", 0.2737, 0.5, 0.2923]]}}, "notes_on_the_results": {"notes": ["Through its 6 Te, La shares edges with 2 La and 4 Sb. Through its 6 Te, Sb shares edges with 4 La and 2 Sb. That count leaves out K.", "No moments survive from a start with parallel spins.", "The band gap is indirect, from the zone-boundary point k = (0, 0.5, 0) to the zone-boundary point k = (0.5, 0, 0). The least direct gap lies at the zone-boundary point k = (0.5, 0, 0). Here k is in the reciprocal axes of the conventional cell."], "on_the_method": {"known_error": "On compounds with a large volume per atom in our tests, it missed measured formation enthalpies by 0.06 eV per atom and volumes by 1.7% on average. Its competing phases and elements may have used any of our builds. Put on one zero, their energies agreed within 0.13 meV per atom in nine of ten, but about one magnetic run in fifty ended in another state."}}, "run_times": {"relaxation_and_ground_state": ["The learned potential PET-MAD, first guess at the structure, which DFT may not use (8 atoms): 15 s on 4 vCPUs (AMD EPYC).", "r²SCAN+rVV10 single point, 2 runs (8 atoms): 9 s (24 k-points) and 22 s (32 k-points, spin-polarised) on 4 vCPUs (Intel Xeon).", "r²SCAN+rVV10 relaxation (8 atoms, 32 k-points, 6 steps): 28 s on 4 vCPUs (Intel Xeon).", "r²SCAN+rVV10 relaxation (8 atoms, 140 k-points, 4 steps): 18 s on 16 vCPUs (Intel Xeon).", "r²SCAN+rVV10 single point with band energies (8 atoms, 32 k-points, bands at 89 k-points): 19 s on 16 vCPUs (Intel Xeon).", "r²SCAN+rVV10 single point with band energies (8 atoms, 32 k-points, bands at 46 k-points): 35 s on 4 vCPUs (Intel Xeon).", "r²SCAN+rVV10+SOC single point with band energies, 2 runs (8 atoms, 24 k-points): 11 s (with a search for the band edges over many further k-points) and 23 s (bands at 13 k-points) on 16 vCPUs (Intel Xeon).", "Together these used 26 vCPU-minutes."]}}